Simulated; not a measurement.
{"formula": "Sc2Co5AlB2", "space_group": "P4/mbm", "property": "relaxed structure and formation energy", "method": {"name": "r²SCAN", "program": "dft", "known_error": "On magnetic metals in our tests, it missed measured formation enthalpies by 0.08 eV per atom and volumes by 2% on average. Its competing phases and elements may have used any of our builds. Put on one zero, their energies agreed within 0.13 meV per atom in nine of ten, but about one magnetic run in fifty ended in another state."}, "notes": ["A learned potential took the relaxation's first steps, and DFT finished it. No distortion of lower symmetry was looked for, except any that an order of spins or orbitals brings, so the crystal may be unstable against one.", "The hull is built from a list of measured and predicted phases of these elements, in the same method. Most of those were relaxed by a learned potential and then loosely by DFT, which in a few left the potential's cell as it was.", "In our tests the cohesive energies of 22 transition metals missed by 0.4 eV per atom on average, and a compound carries its elements' errors in proportion.", "The states at the Fermi level are averaged over about 0.1 eV.", "A label such as Co1 counts that element's sites, in the structure's order.", "Our list of phases has no other structure of this formula, so none was compared.", "r²SCAN puts the magnetic metals Cr, Fe and Co too low in energy beside many of their compounds, so one that has been made can seem unstable, most of all where that element is among its competing phases. In our tests, the formation energies of CoSb, Co₂P, Zr₂Co, HfCo₂, FeGe, FeSi and Cr₃Si lay about 0.1 to 0.2 eV per atom above measured ones, but those of Pt's alloys with Cr or Fe (CrPt₃, FePt, FePt₃ and Fe₃Pt) lay about as far below.", "r²SCAN can give a metal moments that are too large, or that the real one lacks, and can choose the wrong order."], "caution": "Some of these results are doubtful; see the notes after them.", "structure": {"cell": {"a": 8.74, "c": 2.897}, "sites": [["Sc", "4g", 0.1769, 0.6769, 0], ["Co", "2c", 0, 0.5, 0.5], ["Co", "8j", 0.0688, 0.2231, 0.5], ["Al", "2a", 0, 0, 0], ["B", "4g", 0.3795, 0.8795, 0]], "relaxed_in": "r²SCAN", "before_relaxation": {"source": "a calculated one from the Alexandria database", "space_group": "P4/mbm", "cell": {"a": 8.785, "c": 2.924}, "sites": [["Sc", "4g", 0.1764, 0.6764, 0], ["Co", "2c", 0, 0.5, 0.5], ["Co", "8j", 0.0688, 0.223, 0.5], ["Al", "2a", 0, 0, 0], ["B", "4g", 0.3794, 0.8794, 0]]}}, "values": {"formation_energy_eV_per_atom": -0.507, "energy_above_hull_meV_per_atom": 0, "cohesive_energy_eV_per_atom": 5.27, "band_gap_eV": 0.0, "states_at_fermi_level_per_eV_per_atom": 0.23, "unenhanced_sommerfeld_coefficient_mJ_per_K2_per_mol_of_atoms": 0.53, "density_g_per_cm3": 6.5, "volume_Å3_per_atom": 11.07, "magnetic_order": "ferrimagnetic", "kind_of_order_is_decided_in_this_method": false, "net_moment_μB_per_formula_unit": 0.15, "dimensions_of_bonding": 3, "is_polar": false, "nearest_neighbours_Å": {"Co–B": 2.04, "Co–Al": 2.5, "Sc–B": 2.5}, "neighbours": {"Sc": "3 B (1 at 2.50 and 2 at 2.65 Å), 10 Co (2 at 2.62, 4 at 2.68 and 4 at 2.73 Å) and 2 Sc at 2.90 Å", "Co1": "4 B at 2.08 Å, 4 Co at 2.49 Å and 4 Sc at 2.62 Å", "Co2": "2 B at 2.04 Å (90° apart), 2 Co at 2.49 and 2.57 Å, 2 Al at 2.50 Å and 4 Sc (2 at 2.68 and 2 at 2.73 Å)", "Al": "8 Co at 2.50 Å and 2 Al at 2.90 Å", "B": "6 Co (4 at 2.04 and 2 at 2.08 Å) and 3 Sc (1 at 2.50 and 2 at 2.65 Å)"}, "shortest_distances_of_other_pairs_Å": {"Sc–Al": 3.22}, "lowest_mixture_of_other_formulas": [{"formula": "ScCo2B2", "space_group": "I4/mmm", "share_of_atoms": 0.5, "formation_energy_eV_per_atom": -0.562, "structure_is_by_analogy": true}, {"formula": "ScCo2", "space_group": "Fd-3m", "share_of_atoms": 0.3, "formation_energy_eV_per_atom": -0.275, "structure_is_from": "the Materials Project"}, {"formula": "CoAl", "space_group": "Pm-3m", "share_of_atoms": 0.2, "formation_energy_eV_per_atom": -0.537, "structure_is_from": "the Materials Project"}], "energy_above_that_mixture_meV_per_atom": -36}, "notes_on_the_results": {"notes": ["Another order lies about as low in the rougher runs, and the net moment is small, so the kind of order isn't decided.", "The formation energy is relative to hcp Sc (ferromagnetic in r²SCAN, unlike the real metal; the moments lower that metal by about 40 meV per Sc atom), ferromagnetic fcc Co (lower in r²SCAN than its usual form), fcc Al and α-rhombohedral B.", "The relaxed crystal is itself among the listed phases, one from Alexandria.", "It has no gap, as the valence and conduction bands overlap, by at least 0.47 eV."]}, "run_times": {"relaxation_and_ground_state": ["The learned potential PET-OMat, first guess at the structure, which DFT may not use (20 atoms): 10 s on 4 vCPUs (AMD EPYC).", "r²SCAN single point, 2 runs (20 atoms, spin-polarised): 24 s (40 k-points) and 2.9 min (384 k-points) on 4 vCPUs (Intel Xeon).", "r²SCAN relaxation (20 atoms, 162 k-points, spin-polarised, 5 steps): 57 s on 4 vCPUs (AMD EPYC 9R45).", "r²SCAN relaxation (20 atoms, 384 k-points, spin-polarised, 5 steps): 8 s on one H100 GPU.", "r²SCAN relaxation (20 atoms, 384 k-points, spin-polarised, 5 steps): 42 s on 16 vCPUs (AMD EPYC).", "r²SCAN single point (20 atoms, 224 k-points, light settings): 15 s on 4 vCPUs (AMD EPYC).", "r²SCAN single point, 79 runs (20 atoms, spin-polarised): from 10 s to 2.3 min (both of those: 224 k-points, light settings) on 16 vCPUs (AMD EPYC), summing to 45 min.", "r²SCAN single point, 4 runs (40 atoms, 128 k-points, spin-polarised, light settings): 69 s to 1.7 min each on 16 vCPUs (AMD EPYC), summing to 5.7 min.", "r²SCAN relaxation, 2 runs (20 atoms, 384 k-points, spin-polarised): 71 s (4 steps) and 2.2 min (5 steps) on 16 vCPUs (AMD EPYC).", "r²SCAN single point with band energies, 3 runs (20 atoms, 384 k-points, spin-polarised): from 72 s (bands at 15 k-points) to 2.5 min (bands at 290 k-points) on 16 vCPUs (AMD EPYC), summing to 5.2 min.", "Together these used 16 vCPU-hours and 8 s of an H100."]}}